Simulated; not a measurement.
{"formula": "Sn2S3", "space_group": "Pnma", "property": "relaxed structure and ground state", "method": {"name": "r²SCAN0", "program": "dft", "in_general": "The crystal is relaxed with density functional theory in a plane-wave PAW code, using r²SCAN0, a hybrid of r²SCAN with a quarter of exact exchange, with spin. DFT starts from a learned potential's guess (PET-MAD or PET-OMat) where that lies near the starting structure, and from the starting structure too where the guess goes far. A few collinear magnetic orders are tried wherever a moment survives, and the relaxation keeps the starting symmetry unless such an order lowers it. All this is at 0 K, for perfectly ordered crystals, without zero-point energy, spin–orbit coupling, a Hubbard U or long-range dispersion forces. Here r²SCAN relaxes each crystal first and searches its magnetic orders. r²SCAN0 then relaxes it again on a coarser k-mesh, and its energy is corrected to the usual mesh by the change that r²SCAN shows between the two. In HSE06, where we tested it, that leaves an error of about 2 meV per atom in an insulator, and up to 20 in a metal. Where both functionals give a crystal no moments and a gap of over 0.15 eV, and r²SCAN shows that the coarser mesh displaces its structure, that is corrected in the same way.", "caveats": ["Here k is in the reciprocal axes of the conventional cell. r²SCAN0 is meant for wide gaps. In our tests, those that it put under 5 eV were 0.8 eV too wide on average."]}, "structure": {"cell": {"a": 9.161, "b": 3.727, "c": 14.575}, "sites": [["Sn", "4c", 0.0393, 0.25, 0.1648], ["Sn", "4c", 0.1561, 0.25, 0.5513], ["S", "4c", 0.0227, 0.25, 0.398], ["S", "4c", 0.1716, 0.25, 1.001], ["S", "4c", 0.2737, 0.25, 0.7064]], "relaxed_in": "r²SCAN0", "starting_structure": "a measured one from the Crystallography Open Database", "before_relaxation": {"space_group": "Pnma", "cell": {"a": 8.878, "b": 3.751, "c": 14.02}, "sites": [["Sn", "4c", 0.0149, 0.25, 0.1694], ["Sn", "4c", 0.1649, 0.25, 0.552], ["S", "4c", 0.0195, 0.25, 0.3936], ["S", "4c", 0.1612, 0.25, 0.9952], ["S", "4c", 0.2863, 0.25, 0.7125]]}}, "values": {"volume_Å3_per_atom": 24.88, "density_g_per_cm3": 4.45, "formation_energy_eV_per_atom": -0.478, "band_gap_eV": 2.41, "least_direct_gap_eV": 2.51, "magnetic_order": "none"}, "measured": ["Measured at an unlisted temperature: a = 8.878 Å, b = 3.751 Å and c = 14.020 Å (Kniep et al., Acta Crystallographica B, 1982; COD 9011236). The relaxed volume is 6.6% larger. In the measured cell, the relaxed fractional coordinates put every atom within 0.23 Å of its measured place."], "notes_on_the_results": {"notes": ["Relaxed Sn₂S₃: space group Pnma, 20 atoms in the primitive cell, 24.88 Å³ per atom, 4.45 g/cm³", "Neighbours: Sn1 has 3 S (2 at 2.60 and 1 at 2.68 Å) [SnS₃ trigonal pyramid]. Sn2 has 6 S (1 at 2.50, 3 at 2.55 and 2 at 2.59 Å) [SnS₆ octahedron, angles 87 to 94°]. S1 has 3 Sn (1 at 2.55 and 2 at 2.59 Å). S2 has 3 Sn (2 at 2.55 and 1 at 2.68 Å). S3 has 3 Sn (1 at 2.50 and 2 at 2.60 Å). The shortest Sn–Sn distance is 3.73 Å.", "The strongest bonds, judged by their lengths, form chains, and the shortest contact between those is Sn–S at 3.40 Å.", "Formation energy: −0.478 eV per atom, from grey Sn (space group Fd-3m) and orthorhombic S₈ (space group Fddd).", "Magnetism: no moments.", "r²SCAN had relaxed the crystal to 24.89 Å³ per atom.", "Band gap (r²SCAN0): 2.41 eV, indirect, from a point near k = (0.17, 0, 0) to the zone-boundary point k = (0.5, 0, 0.5). The least direct gap is 2.51 eV, at a point near k = (0.13, 0, 0.25). On this structure r²SCAN's gap is 1.14 eV, and its least direct gap is 1.24 eV. Here k is in the reciprocal axes of the conventional cell. r²SCAN0 is meant for wide gaps. In our tests, those that it put under 5 eV were 0.8 eV too wide on average."]}, "run_times": {"this_calculation": ["r²SCAN single point, 2 runs (20 atoms): 12 s (12 k-points) and 13 s (20 k-points, spin-polarised) on 4 vCPUs.", "r²SCAN single point (20 atoms, 96 k-points): 15 s on 16 vCPUs (Intel Xeon).", "r²SCAN relaxation, 2 runs (20 atoms): 8 s (20 k-points, 8 steps) and 10 s (84 k-points, 2 steps) on 16 vCPUs.", "r²SCAN0 relaxation (20 atoms, 12 k-points, 7 steps): 2.2 min on 16 vCPUs (Intel Xeon).", "r²SCAN single point with band energies, 3 runs (20 atoms, 20 k-points): from 6 s (bands at 43 k-points) to 8 s (bands at 42 k-points) on 16 vCPUs (AMD EPYC), summing to 22 s.", "r²SCAN single point with band energies, 2 runs (20 atoms, 20 k-points): 16 s (bands at 10 k-points) and 18 s (bands at 7 k-points) on 4 vCPUs (Intel Xeon).", "r²SCAN0 single point with band energies (20 atoms, 32 k-points, bands at 4 k-points): 25 s on 32 vCPUs (AMD EPYC).", "Together these used 67 vCPU-minutes."]}}